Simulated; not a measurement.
{"formula": "Y5Cu2Te2", "space_group": "Cmce", "property": "plasma frequency and Fermi velocity", "method": {"name": "r²SCAN+rVV10", "program": "The DFT code and BoltzTraP2 26.3.1", "known_error": "In our tests on 28 metals, its plasma frequencies missed the measured ones by 13% in the median and were mostly too high, most of all in the magnets Fe and FeSn, at 1.7 and 2.6 times the measured."}, "notes": ["BoltzTraP2 interpolated the bands from 538 irreducible k-points. The sums over the Fermi surface are at 300 K, without spin–orbit coupling. The plasma frequency is Drude's, unscreened. All electrons are taken to have one mean free path λ, which isn't calculated. Correlations that make electrons heavier are left out.", "These are the figures of the magnetic order that is given, and can change much with that order."], "caution": "The crystal's structure or ground state is in some doubt; see the notes after the results.", "values": {"plasma_frequency_eV": 1.44, "rms_fermi_velocity_1e5_m_per_s": 1.76, "resistivity_times_mean_free_path_1e-16_ohm_m2": 45.3, "lowest_plasma_frequency_eV": 1.04, "highest_plasma_frequency_eV": 1.7, "resistivity_times_mean_free_path_along_best_axis_1e-16_ohm_m2": 33.1, "resistivity_times_mean_free_path_along_worst_axis_1e-16_ohm_m2": 77.6, "spin_polarisation_of_current_percent": -29}, "structure": {"cell": {"a": 15.316, "b": 7.811, "c": 7.744}, "sites": [["Y", "4a", 0, 0, 0], ["Y", "16g", 0.1214, 0.1615, 0.3402], ["Cu", "8f", 0, 0.1288, 0.6265], ["Te", "8d", 0.206, 0, 0]], "relaxed_in": "r²SCAN+rVV10", "starting_structure": "a calculated one from the Alexandria database"}, "ground_state": {"method": "r²SCAN+rVV10", "program": "dft", "energy_above_hull_meV_per_atom": 28, "magnetic_order": "ferromagnetic", "kind_of_order_is_decided_in_this_method": false}, "notes_on_the_results": {"notes": ["The plasma frequency is 1.70 eV along c, 1.50 along b and 1.04 along a, with a root mean square of 1.44.", "The resistivity times λ is 33.1 × 10⁻¹⁶ Ω m² along c, 43.1 along b and 77.6 along a, with a harmonic mean of 45.3.", "The mean plasma frequency is 0.86 eV for the majority spin and 1.15 eV for the minority spin, which add in squares. In these sums the two spins have 0.27 and 0.38 states per eV and atom, with root-mean-square velocities of 1.63 and 1.85 × 10⁵ m/s. With one relaxation time, the current's spin polarisation is 29%, in favour of the minority spin.", "The remaining notes are on the crystal's structure and ground state.", "Another structure of this formula, one built by analogy with a form of Y₅Ni₂Te₂, in space group Pnma, lies 25 meV per atom below the crystal.", "The magnetic order is undecided, since the lowest states are too close to rank with confidence. DFT often gives a metal weak moments that the real one lacks, so this one's may not be real."]}, "run_times": {"this_property": ["r²SCAN+rVV10 single point with band energies, 8 runs (18 atoms, 200 k-points, spin-polarised): from 54 s (bands at 36 k-points) to 7.0 min (bands at 320 k-points) on 16 vCPUs, summing to 20 min.", "BoltzTraP2, band interpolation and Boltzmann transport, 4 runs (18 atoms, 22 bands): from 4 s (36 irreducible k-points) to 5 s (538 irreducible k-points) on 4 vCPUs (Intel Xeon), summing to 17 s.", "Together these used 5.2 vCPU-hours."]}}